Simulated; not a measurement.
{"formula": "Ba2CaRhO6", "space_group": "Fm-3m", "property": "band gap and magnetic moments under pressure", "method": {"name": "r²SCAN, from cells of slightly less and more volume with the shape and atoms relaxed, at 0 K", "program": "dft", "known_error": "In our tests of r²SCAN on nine mostly stiff crystals without moments, the gap's dE/d ln V was on average 1.0 eV from the measured one and its dE/dP 7 meV per GPa, though a soft crystal's error per GPa can be many times that, and those tests say nothing of a magnet's slopes."}, "notes": ["The remaining notes are on the crystal's structure and ground state.", "r²SCAN can choose the wrong magnetic order, or give one to a crystal that really has none."], "caution": "Some of these results are doubtful; see the notes after them.", "values": {"gap_slope_with_pressure_meV_per_GPa": 7.1, "gap_slope_with_log_volume_eV": -0.84, "least_direct_gap_slope_with_log_volume_eV": -0.84, "log_moment_slope_with_log_volume": 0.16, "hydrostatic_bulk_modulus_GPa": 119}, "structure": {"cell": {"a": 8.346}, "sites": [["Ba", "8c", 0.25, 0.25, 0.25], ["Ca", "4a", 0, 0, 0], ["Rh", "4b", 0.5, 0.5, 0.5], ["O", "24e", 0.2699, 0, 0]], "relaxed_in": "r²SCAN", "starting_structure": "a calculated one from the Alexandria database"}, "ground_state": {"method": "r²SCAN", "program": "dft", "energy_above_hull_meV_per_atom": 0, "band_gap_eV": 0.38, "magnetic_order": "antiferromagnetic"}, "notes_on_the_results": {"notes": ["With 1% less and more volume (steps of 0.01 in ln V), and the shape and atoms relaxed, in the same magnetic order, the pressure changes by +1.22 and −1.16 GPa, which is a bulk modulus of 119 GPa.", "The r²SCAN gap changes by +8 meV when squeezed and by −8 meV when stretched, so dE/d ln V is −0.84 eV and dE/dP is 7.1 meV per GPa.", "The gap stays direct, so the least direct gap has nearly the same slope.", "The integral of the spin density's size, which is 0.29 μB per atom, changes by −0.16% when squeezed and by +0.16% when stretched, so d ln m/d ln V is 0.16.", "A slope of under 1 eV in the volume is within the method's error, so even its sign is unsure.", "The remaining notes are on the crystal's structure and ground state.", "Without a U, the gap in r²SCAN of a compound with moments on an open d shell can be several times too narrow.", "The ground state leaves out spin–orbit coupling, which is strong on Rh, and can change or remove the moments, and with them the order and any gap."]}, "run_times": {"this_property": ["r²SCAN relaxation in a fixed cell, 5 runs (20 atoms, 150 k-points, spin-polarised): from 10 s (1 step) to 16 s (3 steps) on 16 vCPUs (AMD EPYC), summing to 69 s.", "r²SCAN single point with band energies, 3 runs (20 atoms, 150 k-points, bands at 16 k-points, spin-polarised): 13 to 22 s each on 16 vCPUs (AMD EPYC), summing to 50 s.", "Together these used 32 vCPU-minutes."]}}